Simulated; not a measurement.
{"formula": "TlCuI2Br6", "space_group": "P-1", "property": "relaxed structure and formation energy", "method": {"name": "r²SCAN+rVV10", "program": "dft"}, "notes": ["The values with spin–orbit coupling rest on a further run, with no atom moved and the spins started along c. All the others leave it out.", "The hull is built from a list of measured and predicted phases of these elements, in the same method. Most of those were relaxed by a learned potential and then loosely by DFT, which in a few left the potential's cell as it was.", "In our tests the cohesive energies of 22 transition metals missed by 0.4 eV per atom on average, and a compound carries its elements' errors in proportion.", "Without spin–orbit coupling, which lowers free atoms of Tl, Pb, Bi and Po, the cohesive energy is too high.", "A label such as Br1 counts that element's sites, in the structure's order.", "The formation energy is relative to hcp Tl, fcc Cu, solid I₂ and solid Br₂.", "Our list of phases has no other structure of this formula, so none was compared.", "Its gap is called direct or indirect in the zone of the magnetic cell, which is twice as large as the crystal's primitive cell and folds its bands.", "Without a U, the gap in r²SCAN+rVV10 of a compound with moments on an open d shell can be several times too narrow.", "r²SCAN+rVV10 can choose the wrong magnetic order, or give one to a crystal that really has none."], "values": {"formation_energy_eV_per_atom": -0.302, "energy_above_hull_meV_per_atom": 73, "cohesive_energy_eV_per_atom": 2.13, "band_gap_eV": 0.05, "gap_is_direct": false, "least_direct_gap_eV": 0.12, "density_g_per_cm3": 5.31, "volume_Å3_per_atom": 31.32, "magnetic_order": "antiferromagnetic", "kind_of_order_is_decided_in_this_method": true, "net_moment_μB_per_formula_unit": 0.0, "formation_energy_with_spin_orbit_eV_per_atom": -0.293, "band_gap_with_spin_orbit_eV": 0.0, "dimensions_of_bonding": 3, "is_polar": false, "nearest_neighbours_Å": {"Cu–Br": 2.4, "I–Br": 2.7, "Tl–Br": 2.89}, "neighbours": {"Tl": "4 Br (2 at 2.89 and 2 at 3.07 Å) and 2 I at 3.21 Å [TlBr₄I₂ octahedron, angles 74 to 106°]", "Cu": "6 Br (2 at 2.40, 2 at 2.43 and 2 at 3.22 Å)", "I": "2 Br at 2.70 and 2.72 Å (172° apart) and 1 Tl at 3.21 Å", "Br1": "1 Cu at 2.43 Å and 1 I at 2.72 Å (Cu–Br–I 120°)", "Br2": "1 Cu at 2.40 Å and 1 Tl at 2.89 Å (Cu–Br–Tl 130°)", "Br3": "1 I at 2.70 Å, 1 Tl at 3.07 Å and 1 Cu at 3.22 Å"}, "lowest_mixture_of_other_formulas": [{"formula": "TlBr3", "space_group": "C2/m", "share_of_atoms": 0.4, "formation_energy_eV_per_atom": -0.577, "structure_is_by_analogy": true}, {"formula": "CuBr2", "space_group": "C2/m", "share_of_atoms": 0.3, "formation_energy_eV_per_atom": -0.422, "structure_is_from": "the Materials Project"}, {"formula": "I3Br", "space_group": "Pmmn", "share_of_atoms": 0.2, "formation_energy_eV_per_atom": -0.052, "structure_is_by_analogy": true}, {"formula": "IBr", "space_group": "Cmcm", "share_of_atoms": 0.1, "formation_energy_eV_per_atom": -0.07, "structure_is_from": "the Materials Project"}], "energy_above_that_mixture_meV_per_atom": 73}, "structure": {"cell": {"a": 6.19, "b": 7.364, "c": 8.263, "alpha": 104.22, "beta": 114.19, "gamma": 101.53}, "sites": [["Tl", "1a", 0, 0, 0], ["Cu", "1g", 0, 0.5, 0.5], ["I", "2i", 0.3233, 0.7375, 0.1698], ["Br", "2i", 0.1128, 0.775, 0.403], ["Br", "2i", 0.1993, 0.3036, 0.3712], ["Br", "2i", 0.4901, 0.7269, 0.914]], "relaxed_in": "r²SCAN+rVV10", "before_relaxation": {"source": "a calculated one from the Alexandria database", "space_group": "P-1", "cell": {"a": 6.584, "b": 7.972, "c": 8.668, "alpha": 103.79, "beta": 104.15, "gamma": 102.43}, "sites": [["Tl", "1a", 0, 0, 0], ["Cu", "1g", 0, 0.5, 0.5], ["I", "2i", 0.314, 0.7294, 0.177], ["Br", "2i", 0.1109, 0.7673, 0.4233], ["Br", "2i", 0.1842, 0.3385, 0.3509], ["Br", "2i", 0.4943, 0.7371, 0.9357]]}}, "notes_on_the_results": {"notes": ["DFT reaches this structure both by itself and after a learned potential has taken the relaxation's first steps. No distortion of lower symmetry was looked for, except any that an order of spins or orbitals brings, so the crystal may be unstable against one.", "Through its 4 Br, Tl shares corners with 4 Cu. Through its 6 Br, Cu shares corners with 4 Tl. That count leaves out I.", "With spin–orbit coupling any gap is at most 0.03 eV."], "on_the_method": {"known_error": "On compounds with a large volume per atom in our tests, it missed measured formation enthalpies by 0.06 eV per atom and volumes by 1.7% on average. Its competing phases and elements may have used any of our builds. Put on one zero, their energies agreed within 0.13 meV per atom in nine of ten, but about one magnetic run in fifty ended in another state."}}, "run_times": {"relaxation_and_ground_state": ["The learned potential PET-MAD, first guess at the structure, which DFT may not use (10 atoms): 17 s on 4 vCPUs (AMD EPYC).", "r²SCAN+rVV10 single point, 46 runs: from 6 s (10 atoms, 36 k-points, spin-polarised) to 75 s (40 atoms, 24 k-points, spin-polarised, light settings) on 16 vCPUs, summing to 16 min.", "r²SCAN+rVV10 relaxation, 7 runs (10 atoms): from 8 s (36 k-points, 2 steps) to 94 s (150 k-points, spin-polarised, 8 steps) on 16 vCPUs (Intel Xeon), summing to 5.2 min.", "r²SCAN+rVV10 single point with band energies, 4 runs (20 atoms, spin-polarised): from 29 s (60 k-points, bands at 14 k-points) to 3.5 min (144 k-points, bands at 230 k-points) on 16 vCPUs (Intel Xeon), summing to 8.2 min.", "r²SCAN+rVV10+SOC single point with band energies (20 atoms, 60 k-points, bands at 14 k-points): 2.4 min on 16 vCPUs (Intel Xeon).", "Together these used 8.5 vCPU-hours."]}}